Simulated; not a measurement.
{"formula": "C2H4K2N8O2", "space_group": "P2_1/c", "property": "relaxed structure and formation energy", "method": {"name": "r²SCAN+rVV10", "program": "dft", "known_error": "On molecular and organic crystals with hydrogen in our tests, none with a Hubbard U, it put 14 formation energies 0.1 eV per atom below their measured enthalpies, and made volumes 5% too small, on average. Its competing phases and elements may have used one too. Put on one zero, their energies agreed within 0.13 meV per atom in nine of ten, but about one magnetic run in fifty ended in another state."}, "notes": ["A learned potential took the relaxation's first steps, and DFT finished it. No distortion of lower symmetry was looked for, except any that an order of spins or orbitals brings, so the crystal may be unstable against one.", "The hull is built from a list of measured and predicted phases of these elements, in the same method. Most of those were relaxed by a learned potential and then loosely by DFT, which in a few left the potential's cell as it was.", "The formation energy leaves out zero-point energy, which matters with so much hydrogen.", "An organic compound can lie far above the hull and still keep, since its bonds change only over high barriers.", "The groups are judged by their atoms' distances, and leave out bonds to metals.", "A label such as N1 counts that element's sites, in the structure's order.", "The formation energy is relative to bcc K, graphite, O₂ molecules, N₂ molecules and H₂ molecules.", "Our list of phases has no other structure of this formula, so none was compared.", "The gap in r²SCAN+rVV10 is typically 20 to 30% too narrow, by our tests."], "values": {"formation_energy_eV_per_atom": -0.47, "energy_above_hull_meV_per_atom": 174, "cohesive_energy_eV_per_atom": 4.4, "band_gap_eV": 4.53, "gap_is_direct": false, "least_direct_gap_eV": 4.68, "density_g_per_cm3": 2.03, "volume_Å3_per_atom": 11.37, "magnetic_order": "none", "covalent_groups_of_non_metals_per_formula_unit": {"C2N8": 1, "H2O": 2}, "dimensions_of_bonding": 3, "is_polar": false, "nearest_neighbours_Å": {"O–H": 0.99, "N–N": 1.31, "C–N": 1.34, "K–O": 2.74}, "neighbours": {"K": "3 O (1 at 2.74, 1 at 2.80 and 1 at 2.83 Å) and 5 N at 2.90 to 3.18 Å [2 more N at 3.38 to 3.39 Å]", "C": "2 N at 1.34 Å and 1 C at 1.44 Å", "O": "2 H at 0.99 Å (103° apart) and 3 K (1 at 2.74, 1 at 2.80 and 1 at 2.83 Å)", "N1": "1 N at 1.34 Å, 1 C at 1.34 Å (N–N–C 105°) and 1 K at 3.18 Å", "N2": "1 N at 1.33 Å, 1 C at 1.34 Å (N–N–C 104°) and 2 K at 2.90 and 2.93 Å", "N3": "2 N at 1.31 and 1.34 Å (109° apart) and 2 K at 2.90 and 2.96 Å", "N4": "2 N at 1.31 and 1.33 Å (110° apart)", "H1 and H2": "1 O at 0.99 Å, facing 1 N at 1.81 to 1.82 Å (O–H···N 168 to 174°)"}, "shortest_distances_of_other_pairs_Å": {"K–C": 3.55, "K–K": 3.77}, "lowest_mixture_of_other_formulas": [{"formula": "KCON", "space_group": "R-3c", "share_of_atoms": 0.444, "formation_energy_eV_per_atom": -1.178, "structure_is_from": "our own calculations"}, {"formula": "NH3", "space_group": "P2_13", "share_of_atoms": 0.296, "formation_energy_eV_per_atom": -0.365, "structure_is_from": "the Materials Project"}, {"formula": "N2", "space_group": "P4_2/mnm", "share_of_atoms": 0.259, "formation_energy_eV_per_atom": -0.047, "structure_is_from": "the Materials Project"}], "energy_above_that_mixture_meV_per_atom": 174}, "structure": {"cell": {"a": 3.773, "b": 11.276, "c": 9.631, "beta": 92.49}, "sites": [["K", "4e", 0.2409, 0.0961, 0.1674], ["C", "4e", 0.0831, 0.5574, 0.9948], ["O", "4e", 0.2755, 0.0802, 0.8749], ["N", "4e", 0.1129, 0.6171, 0.8758], ["N", "4e", 0.2267, 0.6176, 0.1031], ["N", "4e", 0.2798, 0.7175, 0.9124], ["N", "4e", 0.3458, 0.7174, 0.0474], ["H", "4e", 0.1391, 0.0989, 0.7881], ["H", "4e", 0.4229, 0.1515, 0.8904]], "relaxed_in": "r²SCAN+rVV10", "before_relaxation": {"source": "a calculated one from the Materials Cloud three-dimensional crystals database, as copied in the data set Massive Atomic Diversity", "space_group": "P2_1/c", "cell": {"a": 3.849, "b": 11.233, "c": 9.688, "beta": 93.8}, "sites": [["K", "4e", 0.2452, 0.0906, 0.1648], ["C", "4e", 0.0799, 0.558, 0.9954], ["O", "4e", 0.2802, 0.0836, 0.872], ["N", "4e", 0.0949, 0.6203, 0.8777], ["N", "4e", 0.2328, 0.6175, 0.1033], ["N", "4e", 0.2614, 0.7207, 0.9146], ["N", "4e", 0.3416, 0.7185, 0.0486], ["H", "4e", 0.1442, 0.1018, 0.7824], ["H", "4e", 0.4252, 0.1571, 0.8901]]}}, "notes_on_the_results": {"notes": ["No moments survive from a start with parallel spins.", "The band gap is indirect, from the zone-boundary point k = (0.5, 0, 0) to Γ. The least direct gap lies at the zone-boundary point k = (0.5, 0, 0). Here k is in the reciprocal axes of the conventional cell."]}, "run_times": {"relaxation_and_ground_state": ["The learned potential PET-MAD, first guess at the structure, which DFT may not use (36 atoms): 32 s on 4 vCPUs (AMD EPYC).", "r²SCAN+rVV10 single point, 2 runs (36 atoms): 11 s (20 k-points, spin-polarised) and 12 s (96 k-points) on 16 vCPUs (AMD EPYC).", "r²SCAN+rVV10 relaxation (36 atoms, 20 k-points, 10 steps): 23 s on 16 vCPUs (AMD EPYC).", "r²SCAN+rVV10 single point with band energies, 2 runs (36 atoms, 24 k-points): 7 s (bands at 10 k-points) and 18 s (bands at 86 k-points) on 16 vCPUs (AMD EPYC).", "Together these used 21 vCPU-minutes."]}}